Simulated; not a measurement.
{"formula": "Hf5VFe4", "space_group": "P4/mmm", "property": "orbital make-up of the electronic states", "method": {"name": "r²SCAN, with Löwdin's projections of the states", "program": "our DFT code", "known_error": "In our tests on 61 crystals, our DFT code and VASP agreed within 0.05 eV on a centre and 1 point on a share nine times in ten, but another choice of orbitals often changes a share by 10 to 60% of itself, and typically moves a centre by 0.1 eV, or by 0.3 for an early metal's d and 0.7 for a metal's p."}, "notes": ["Our DFT code projects the states on free atoms' orbitals, made orthogonal by Löwdin's method, and our own script averages over energy, so counts and shares are approximate.", "A shell's centre is the mean energy of the middle 80% of its filled states, over all its element's atoms, and its marks are the means around their 10% and 90% points. Its count includes its share of the bonds, so a formally empty shell has one too.", "Energies are from the Fermi level, and states are counted down to −12 eV, or −17 for Hf 5d and V 3d. A shell may have gaps between its marks, so its centre is a mean and needn't be a level. Weight in a distant band can pull a mark far out, and the centre too.", "Densities of states are of both spins, and are converged to about 5%, except beside narrow peaks and in dips. Those at the Fermi level are averaged over about 0.1 eV, so beside a steep edge they take in its tail.", "The rest of the states lies in shells that aren't named, such as most elements' outer s, or in no orbital, as between the atoms. Most metals' empty p shells aren't projected on, so their neighbours' counts and shares take in part of that weight.", "These states are calculated without spin–orbit coupling, which would split Hf 5d.", "The remaining notes are on the crystal's structure and ground state.", "r²SCAN puts the magnetic metals Cr, Fe and Co too low in energy beside many of their compounds, so one that has been made can seem unstable, most of all where that element is among its competing phases.", "r²SCAN can give a metal moments that are too large, or that the real one lacks, and can choose the wrong order."], "structure": {"cell": {"a": 3.18, "c": 15.897}, "sites": [["Hf", "1a", 0, 0, 0], ["Hf", "2g", 0, 0, 0.1943], ["Hf", "2g", 0, 0, 0.3885], ["V", "1d", 0.5, 0.5, 0.5], ["Fe", "2h", 0.5, 0.5, 0.0979], ["Fe", "2h", 0.5, 0.5, 0.2938]], "relaxed_in": "r²SCAN", "starting_structure": "a calculated one from the Alexandria database"}, "values": {"filled_shells": {"Hf 5d": {"electrons_per_atom": 3.1, "centre_eV": -2.19, "lower_mark_eV": -3.9, "upper_mark_eV": -0.8}, "V 3d": {"electrons_per_atom": 3.8, "centre_eV": -1.53, "lower_mark_eV": -2.9, "upper_mark_eV": -0.7}, "Fe 3d": {"electrons_per_atom": 6.9, "centre_eV": -1.53, "lower_mark_eV": -3.0, "upper_mark_eV": -0.6}}, "states_at_the_fermi_level_per_eV_per_atom": 0.33, "mean_states_per_eV_per_atom_in_ranges_from_the_fermi_level": {"−1.5 to 0 eV": 1.59, "−0.3 to 0 eV": 0.43, "0 to 0.3 eV": 0.33, "0 to 1.5 eV": 0.67}, "shares_at_the_fermi_level_percent": {"Fe 3d": 42, "Hf 5d": 30, "V 3d": 6, "the rest": 23}, "states_at_the_fermi_level_per_eV_per_atom_of_its_element": {"Hf 5d": 0.2, "V 3d": 0.18, "Fe 3d": 0.34}}, "ground_state": {"method": "r²SCAN", "program": "our DFT code", "energy_above_hull_meV_per_atom": 51, "magnetic_order": "ferrimagnetic"}, "notes_on_the_results": {"notes": ["Within 1.5 eV of the Fermi level the density of states, per eV and atom and averaged over about 0.1 eV, is highest (2.69) at −1.25 eV. It stays above half of that from −2.08 to −0.53 eV, which reaches beyond those 1.5 eV. Within 1.5 eV of the Fermi level it is lowest (0.32) at +0.10 eV."]}, "run_times": {"this_property": ["Our DFT code, r²SCAN single point with density of states (20 atoms, 8×8×8 k-mesh, 15×15×15 k-mesh for the density of states, spin-polarised): 6.4 min on 16 vCPUs (AMD EPYC)."]}}